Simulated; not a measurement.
{"formula": "CuPtCrO6", "space_group": "C2/c", "property": "magnetic ground state among collinear orders", "method": {"name": "r²SCAN+U (U = 3 eV on Cu and 1 eV on Cr)", "program": "dft", "known_error": "On oxides and halides with a U in our tests, it told rightly whether a magnet has a net moment or is an antiferromagnet in 158 of 184, missed measured ordered moments by 0.3 μB on average, and gave an order to 10 of 11 that really have none. Its competing phases and elements may have used any of our builds. Put on one zero, their energies agreed within 0.13 meV per atom in nine of ten, but about one magnetic run in fifty ended in another state."}, "notes": ["The moments are spins alone, and a site's is that within a sphere whose radius is about 0.4 of its atom's shortest bond.", "A label such as O2 counts that element's sites, in the structure's order.", "The values with spin–orbit coupling rest on a further run, with no atom moved and the spins started along c. All the others leave it out.", "With a U, an order of the d orbitals can distort a crystal far more than it really does."], "caution": "Some of these results are doubtful; see the notes after them.", "values": {"magnetic_order": "ferrimagnetic", "kind_of_order_is_decided_in_this_method": true, "net_moment_μB_per_formula_unit": 1.0, "magnetisation_T": 0.13, "site_moments_μB": {"Cu": 0.79, "Pt": 0.3, "Cr": -1.69, "O2": 0.26, "O3": 0.27, "O1": 0.36}, "spin_polarisation_at_fermi_level_percent": -100, "whole_band_gap_of_the_insulating_spin_eV": 2.63, "with_spin_orbit": {"sizes_of_spin_moments_μB": {"Cu": 0.79, "Pt": 0.28, "Cr": 1.69, "O": 0.29}, "net_spin_moment_μB_per_formula_unit": 0.91}, "without_it_on_the_same_k_points": {"sizes_of_spin_moments_μB": {"Cu": 0.79, "Pt": 0.3, "Cr": 1.69, "O": 0.3}, "net_spin_moment_μB_per_formula_unit": 1.0}, "list_of_orders": [{"order": "the ground state's order (spins opposed in all of the Cr–Cu pairs at 3.49 Å, all at 3.54 Å and none of the Cu–Cu pairs at 4.31 Å)", "energy_meV_per_magnetic_atom": -28}, {"order": "spins opposed in half of the Cr–Cu pairs at 3.49 Å, half at 3.54 Å and all of the Cu–Cu pairs at 4.31 Å", "energy_meV_per_magnetic_atom": -12.8}, {"order": "parallel spins on Cu and Cr with Pt opposed (0.6 μB on Cu)", "energy_meV_per_magnetic_atom": 0}]}, "structure": {"cell": {"a": 5.085, "b": 8.504, "c": 8.499, "beta": 92.91}, "sites": [["Cu", "4a", 0, 0, 0], ["Pt", "4e", 0, 0.3314, 0.25], ["Cr", "4e", 0, 0.6675, 0.25], ["O", "8f", 0.1337, 0.4946, 0.6271], ["O", "8f", 0.1595, 0.1783, 0.6284], ["O", "8f", 0.1758, 0.1699, 0.1267]], "relaxed_in": "r²SCAN+U (U = 3 eV on Cu and 1 eV on Cr)", "starting_structure": "a calculated one from the Alexandria database"}, "ground_state": {"method": "r²SCAN+U", "program": "dft", "energy_above_hull_meV_per_atom": 175}, "notes_on_the_results": {"notes": ["By their coarse meshes of k-points, the list's energies can be several meV off.", "The polarisation is averaged over about 0.1 eV, and is negative since it favours the minority spin.", "The crystal's relaxation began in space group P-31c with 18 atoms in the primitive cell, and didn't keep that symmetry.", "Spins are opposed in all of the Cr–Cu pairs at 3.53 Å and in all at 3.68 Å.", "This is the lowest state found from 30 collinear starts. The list's distances and energies, per Cu or Cr atom, are from rougher runs with fewer k-points, on the structure relaxed from parallel spins. With the two compared states relaxed and with the full k-points, this state lies 47 meV per Cu or Cr atom below the state whose large Cu and Cr spins are parallel. The list leaves out further states, from +39 up.", "The electrons with a U may settle in several states, and this is the lowest that a search found in this cell. The orbitals with a U have less symmetry than the starting structure, and the atoms were free to follow. A run that starts from free atoms' orbitals, with high parallel spins, ends instead in another metallic state. That lies 17 meV per atom above the lowest state that a search of the orbitals finds, with both on a starting guess that a learned potential had relaxed and DFT hadn't.", "It is a half-metal, with its gap in the majority spin.", "The crystal comes out as a metal with its U, which suits insulators: a U favours moments, and an order of charges or orbitals that would open a gap can be missed."]}}